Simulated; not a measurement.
{"formula": "CaCoIrP2", "space_group": "I-4m2", "property": "altermagnetism and spin splitting", "method": {"name": "r²SCAN", "program": "dft", "known_error": "Its classing of a given order agreed with a second analysis for all 137 antiferromagnets in our tests, so it is as sure as the calculated order and structure."}, "notes": ["The values leave out spin–orbit coupling.", "The remaining notes are on the crystal's structure and ground state.", "r²SCAN puts the magnetic metals Cr, Fe and Co too low in energy beside many of their compounds, so one that has been made can seem unstable, most of all where that element is among its competing phases.", "r²SCAN can give a metal moments that are too large, or that the real one lacks, and can choose the wrong order."], "values": {"is_altermagnet": false, "largest_spin_moment_within_a_sphere_μB": 1.14}, "structure": {"cell": {"a": 3.967, "c": 9.635}, "sites": [["Ca", "2a", 0, 0, 0], ["Co", "2c", 0, 0.5, 0.25], ["Ir", "2d", 0, 0.5, 0.75], ["P", "4e", 0, 0, 0.3746]], "relaxed_in": "r²SCAN", "starting_structure": "a calculated one from the Alexandria database"}, "ground_state": {"method": "r²SCAN", "program": "dft", "energy_above_hull_meV_per_atom": 80, "magnetic_order": "antiferromagnetic"}, "notes_on_the_results": {"notes": ["In the calculated order, spins are opposed in all of the Co–Co pairs at 3.97 Å and in half at 5.57 Å. The real crystal's pattern can be another.", "It isn't an altermagnet, since a translation takes one spin's atoms to the other's, which makes the two spins' bands the same at every k-point. None of the orders that were searched is one."]}}